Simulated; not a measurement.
{"formula": "Ba3AuGa", "space_group": "Fmmm", "property": "Mössbauer parameters", "of": {"nucleus": "197Au"}, "method": {"name": "r²SCAN", "program": "dft", "known_error": "Those of linear gold(I) were 11 to 38% too small, and those of square-planar gold(III) up to 1.9 mm/s off, most of all where the measured one is near zero."}, "notes": ["Spin–orbit coupling is left out, which can move the gradients at and beside Au. In our tests it moved some heavy elements' by next to nothing, and Bi's in Bi₂Se₃ by over half.", "Where the asymmetry is near 1, the signs and Vzz's axis say little.", "The line was fitted to shifts from −1.47 to +2.45 mm/s, so one outside that range may be further off."], "values": {"sites": {"Au": {"isomer_shift_mm_per_s": null, "quadrupole_splitting_mm_per_s": -1.78, "Vzz_1e21_V_per_m2": -15.1, "asymmetry": 0.84, "Vzz_axis": "along c"}}}, "structure": {"cell": {"a": 7.553, "b": 10.201, "c": 18.8}, "sites": [["Ba", "8i", 0, 0, 0.2038], ["Ba", "16m", 0, 0.1964, 0.4065], ["Au", "8f", 0.25, 0.25, 0.25], ["Ga", "8g", 0.1691, 0, 0]], "relaxed_in": "r²SCAN", "starting_structure": "a calculated one from the Alexandria database"}, "ground_state": {"method": "r²SCAN", "program": "dft", "energy_above_hull_meV_per_atom": 41, "magnetic_order": "none"}, "notes_on_the_results": {"notes": ["The parameters are for atoms at rest. Velocities are for the γ ray of 77.3 keV. The splitting has the sign of eQVzz, for the ground level's tabulated quadrupole moment Q of +547 mb (Stone, IAEA, INDC(NDS)-0833, 2021).", "At Au the isomer shift comes out as +7.57 mm/s.", "By Löwdin's projections in the DFT code, Au's d orbitals hold 9.68 electrons, and dxy + dx²−y² − (dxz + dyz)/2 − dz² is 0.00, with z along the axis of Vzz. These counts move charge from anions to cations, so they compare only between sites with like neighbours, and to about 0.03 electron. A positive imbalance makes Vzz more positive, but uneven p orbitals, which aren't counted, often outweigh it.", "The isomer shift is against a source in Pt, from the density at the nucleus by a straight line that is fitted to the measured shifts of 12 sites. It misses those by nearly a fifth of their range, so the shift isn't given as a value."]}, "run_times": {"this_property": ["r²SCAN single point with electric field gradients (10 atoms, 1,152 k-points): 2.2 min on 4 vCPUs (Intel Xeon).", "r²SCAN single point with electric field gradients on a coarser k-mesh as a check (10 atoms, 600 k-points): 1.7 min on 4 vCPUs (Intel Xeon).", "r²SCAN single point (10 atoms, 240 k-points): 53 s on 4 vCPUs (AMD EPYC).", "Together these used 19 vCPU-minutes."]}}